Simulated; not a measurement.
{"formula": "Y2InSi2", "space_group": "Pbam", "property": "optical response and colour of a metal", "method": {"name": "r²SCAN", "program": "dft", "known_error": "In our tests on 21 metals, its reflectance near 633 nm missed the measured one by 4 percentage points in the median, but by 19 to 28 in copper, TiN and AuAl₂, and in an earlier test by 38 in VN."}, "notes": ["The spectrum is that of independent particles, without local fields or spin–orbit coupling. The free electrons' damping isn't calculated, but taken as 0.1 eV. The transitions between bands are smeared by 0.1 eV, and their lifetimes, which would smooth peaks and dips, are left out.", "A reflectance is a flat surface's at normal incidence, and the colour is that of its mirror reflection in daylight. They and ε are means over polarisations. The film is free-standing and has that mean ε, and the sunlight is AM1.5G. The sphere is far smaller than the wavelength, and a value for a range is a mean over photon energy. The dip is the lowest clear local minimum from 390 to 750 nm, and its place is only rough.", "The lowest plasmon is taken as the first energy at which ε₁ rises through zero with an ε₂ under 2, or under 5 if that zero is sharp. The strongest peak of energy loss can lie far higher. Over 8 eV ε₁ often grazes zero, so the plasmon can be many eV wide, and another zero could have counted. Its energy hasn't been tested against measurement."], "caution": "The crystal's structure or ground state is in some doubt; see the notes after the results.", "structure": {"cell": {"a": 7.348, "b": 14.257, "c": 4.2}, "sites": [["Y", "4g", 0.1041, 0.2187, 0], ["Y", "4g", 0.2415, 0.9649, 0], ["In", "4h", 0.0631, 0.6184, 0.5], ["Si", "4h", 0.0547, 0.0776, 0.5], ["Si", "4h", 0.1864, 0.8128, 0.5]], "relaxed_in": "r²SCAN", "starting_structure": "a guess, made by putting other elements into another crystal's structure, and relaxing or resizing it with learned potentials"}, "values": {"unscreened_plasma_energy_of_free_electrons_eV": 3.01, "least_unscreened_plasma_energy_over_polarisations_eV": 2.77, "polarisation_of_plasmon_and_onset": "along c", "lowest_plasmon_eV": 14.52, "interband_onset_eV": null, "reflectance_percent": {"450 nm": 51, "550 nm": 54, "633 nm": 55, "650 nm": 55}, "permittivity_at_633_nm": {"ε1": 2.1, "ε2": 25}, "dip_in_reflectance": {"wavelength_nm": 470, "reflectance_percent": 51}, "interband_ε2": {"0.5 eV": 39, "0.75 eV": 37, "1 eV": 30, "1.25 eV": 29, "1.5 eV": 26, "2 eV": 24, "3 eV": 17, "5 eV": 7.9}, "colour_CIELAB": {"L*": 78, "a*": 0, "b*": 2, "C*": 3}, "sunlight_absorbed_by_an_opaque_piece_percent": 44, "daylight_through_a_10_nm_film_percent": 20, "width_of_hyperbolic_range_eV": 0.0, "absorption_of_a_small_sphere_in_water_um2_per_um3": {"400 to 700 nm": 13, "700 to 1350 nm": 4.7}, "mean_interband_ε2_from_800_to_2500_nm": 32}, "ground_state": {"method": "r²SCAN", "program": "dft", "energy_above_hull_meV_per_atom": 12, "magnetic_order": "none"}, "notes_on_the_results": {"notes": ["The free electrons' plasma energy is 3.01 eV (2.8 along a, 2.9 along b and 3.3 along c). The plasmon is given for light polarised along c, where the crystal conducts best. That polarisation's ε₁ first rises through zero at 1.00 eV, but with an ε₂ of 23 that is too damped to count as a plasmon. The lowest zero that is sharp, or has little loss, is the plasmon at 14.52 eV.", "For light polarised along c, the ε₂ of the transitions between bands is already over 1 at 0.3 eV, the lowest energy that is looked at, so no onset is given. A clear window, in which it stays under 1 just above the plasmon, is looked for only where the plasmon lies under 5 eV.", "At 633 nm, depending on the polarisation, it reflects 60% along a, 57% along b and 50% along c, a contrast of 10 points.", "The absorption of a small sphere of it in water has no strong, clear peak between 0.5 and 5 eV, but rises to 69 μm² per μm³ by 5 eV. The sphere's plasmon needs ε₁ near −3.5 and a small ε₂.", "From 2.74 eV to 4.33 eV, ε₁ is negative for one polarisation and positive for another, and that is the widest of several such stretches. But to count as hyperbolic it has to be larger in size than ε₂ in both, and no such range is 0.05 eV wide. Within that stretch it comes nearest at 3.80 eV, where ε is −7.5 + 13i along a, −7.7 + 14i along b and 2.7 + 10i along c.", "The remaining notes are on the crystal's structure and ground state.", "Learned potentials relaxed some other structures of this formula and put them higher, and DFT didn't calculate them, so one may still be lower."]}, "run_times": {"this_property": ["r²SCAN single point with independent-particle optics (20 atoms, 150 k-points, 252 bands, k·p interpolation between the k-points): 83 s on 16 vCPUs (AMD EPYC)."]}}